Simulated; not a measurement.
{"formula": "MnF2", "space_group": "P4_2/mnm", "property": "sound speeds, the Debye temperature, and rough estimates of the thermal conductivity", "method": {"name": "Christoffel's equation for sound, starting from the crystal as relaxed in PBE+U (U = 3.9 eV on Mn)", "program": "dft", "run_in": "PBE+U", "by_quantity": ["Debye temperature, longitudinal speed of sound, transverse speed of sound: PBE+U, from the elastic constants"], "in_general": "The elastic constants, from strained cells in the ground state's own method, give the speeds and the Debye temperature. Cahill's model gives the conductivity of a glass, and Slack's formula a rough one for the crystal, with no scattering calculated and the anharmonicity guessed from Poisson's ratio. In our test on 51 measured crystals, with r²SCAN's elastic constants, Slack's was typically off by a factor of 2.6, either way. The ground state's own program gives the stresses. Our own scripts fit the elastic constants to them, and apply the published formulas."}, "values": {"longitudinal_sound_speed_of_a_polycrystal_in_km/s": 5.62, "shear_sound_speed_of_a_polycrystal_in_km/s": 2.75, "Debye_mean_of_the_sound_speeds_in_km/s": 3.01, "highest_sound_speed_in_any_direction_in_km/s": 6.36, "lowest_sound_speed_in_any_direction_in_km/s": 1.71, "acoustic_impedance_of_a_polycrystal_in_MRayl": 20.7, "Debye_temperature_from_the_elastic_constants_in_K": 372, "least_lattice_thermal_conductivity_at_300_K_by_Cahill's_model_in_W/(m_K)": 0.94, "lattice_thermal_conductivity_at_300_K_by_Slack's_formula_in_W/(m_K)": 2.7}, "structure": {"cell": {"a": 4.986, "c": 3.364}, "sites": [["Mn", "2a", 0, 0, 0], ["F", "4f", 0.3054, 0.3054, 0]], "relaxed_in": "PBE+U (U = 3.9 eV on Mn)", "starting_structure": "a measured one from the Crystallography Open Database"}, "notes_on_the_results": {"notes": ["Sound, from the elastic constants by the DFT code's PBE+U: in a polycrystal 5.62 km/s lengthwise and 2.75 in shear, from a bulk modulus of 79.2 GPa, a shear modulus of 27.9 GPa and a density of 3.69 g/cm³. Its acoustic impedance is 20.7 MRayl.", "The three waves' speeds in km/s are 4.98, 4.11 and 2.70 along a; 6.36, 2.70 and 2.70 along c. Over all directions they range from 1.71 to 6.36.", "Debye temperature: 372 K, from a mean speed of 3.01 km/s, which is over the single crystal's directions and weights the slowest waves most.", "Cahill's model gives 0.94 W/(m K) at 300 K for the conductivity that its lattice would have as a glass, which is roughly the least that it could have.", "Slack's formula gives 2.7 W/(m K) at 300 K, for 6 atoms in the primitive cell and a Grüneisen parameter of 2.07, which is only guessed from Poisson's ratio, 0.34. No scattering of phonons was calculated."]}, "run_times": {"this_calculation": ["PBE+U relaxation in a fixed cell for the elastic constants, 2 runs (6 atoms, 192 k-points, spin-polarised, 3 steps): 11 to 22 s each on 16 vCPUs (Intel Xeon).", "PBE+U relaxation in a fixed cell for the elastic constants, 3 runs (6 atoms, 192 k-points, spin-polarised): from 26 s (3 steps) to 70 s (4 steps) on 4 vCPUs (Intel Xeon), summing to 2.7 min.", "Together these used 20 vCPU-minutes."]}}